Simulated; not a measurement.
{"formula": "NaAl11O17", "space_group": "P6_3/mmc", "property": "relaxed structure and ground state", "method": {"name": "r²SCAN+D3", "program": "dft", "in_general": "The crystal is relaxed with density functional theory in a plane-wave PAW code, using r²SCAN+D3, with spin. That is r²SCAN, a meta-GGA functional, with the D3(BJ) correction for dispersion forces. DFT starts from a learned potential's guess (PET-MAD or PET-OMat) where that lies near the starting structure, and from the starting structure too where the guess goes far. A few collinear magnetic orders are tried wherever a moment survives, and the relaxation keeps the starting symmetry unless such an order lowers it. All this is at 0 K, for perfectly ordered crystals, without zero-point energy, spin–orbit coupling or a Hubbard U. D3 adds an attraction between pairs of atoms, whose strength goes by their elements and their numbers of neighbours. It is used with Becke–Johnson damping and without its three-body term. D4 has one, but its pair terms differ too, since they depend on charges and have other fitted numbers. In the binding between layers, chains or molecules, that difference outweighed the triples in about half of 38 crystals that we compared. For some elements the pairs' strength can change abruptly with the number of neighbours, which put steps of up to 75 meV per atom in the energies of their measured crystals as we scaled the cells. Such steps turned up with Cr, Mn, Fe, Co, Ni, Ge, Mo, Tc, Ru, Pd, In, Sn, W, Re, Tl and Pb, though seldom with some of them.", "caveats": ["Real β-alumina has extra Na and O, disordered in its conducting planes. This is the ideal NaAl₁₁O₁₇."]}, "values": {"volume_Å3_per_atom": 10.47, "density_g_per_cm3": 3.24, "formation_energy_eV_per_atom": -3.253, "band_gap_eV": 5.49, "least_direct_gap_eV": 5.49, "magnetic_order": "none"}, "structure": {"cell": {"a": 5.582, "c": 22.505}, "sites": [["Na", "2c", "1/3", "2/3", 0.25], ["Al", "2a", 0, 0, 0], ["Al", "4f", "1/3", "2/3", 0.5249], ["Al", "4f", "1/3", "2/3", 0.6755], ["Al", "12k", 0.1674, 0.3348, 0.1069], ["O", "2d", "1/3", "2/3", 0.75], ["O", "4e", 0, 0, 0.1418], ["O", "4f", "1/3", "2/3", 0.0553], ["O", "12k", 0.1571, 0.3142, 0.5499], ["O", "12k", 0.4966, 0.9932, 0.1461]], "relaxed_in": "r²SCAN+D3", "starting_structure": "a calculated one from the Materials Project", "before_relaxation": {"space_group": "P6_3/mmc", "cell": {"a": 5.591, "c": 22.546}, "sites": [["Na", "2c", "1/3", "2/3", 0.25], ["Al", "2a", 0, 0, 0], ["Al", "4f", "1/3", "2/3", 0.525], ["Al", "4f", "1/3", "2/3", 0.6754], ["Al", "12k", 0.1675, 0.335, 0.1068], ["O", "2d", "1/3", "2/3", 0.75], ["O", "4e", 0, 0, 0.1415], ["O", "4f", "1/3", "2/3", 0.0554], ["O", "12k", 0.1571, 0.3142, 0.5499], ["O", "12k", 0.4968, 0.9936, 0.1459]]}}, "notes_on_the_results": {"notes": ["Relaxed NaAl₁₁O₁₇: space group P6_3/mmc, 58 atoms in the primitive cell, 10.47 Å³ per atom, 3.24 g/cm³", "Neighbours: Na has 9 O (6 at 2.82 and 3 at 3.22 Å). Al1 and Al4 have 6 O at 1.80 to 2.03 Å [AlO₆ octahedron, uneven bonds, angles 81 to 101°]. Al2 has 4 O (3 at 1.79 and 1 at 1.81 Å) [AlO₄ tetrahedron]. Al3 has 4 O (1 at 1.68 and 3 at 1.77 Å) [AlO₄ tetrahedron]. O1 has 2 Al at 1.68 Å (180° apart) and 3 Na at 3.22 Å. O2 has 3 Al at 1.80 Å. O3 and O4 have 4 Al at 1.79 to 2.03 Å. O5 has 3 Al (1 at 1.77 and 2 at 1.82 Å) and 1 Na at 2.82 Å. The shortest Al–Al distance is 2.78 Å and Na–Al 3.60 Å.", "Formation energy: −3.253 eV per atom, from bcc Na (space group Im-3m), fcc Al (space group Fm-3m) and O₂ molecules.", "Magnetism: no moments survive from a start with parallel spins.", "Band gap (r²SCAN+D3): 5.49 eV, direct, at Γ."]}, "run_times": {"this_calculation": ["The learned potential PET-MAD, first guess at the structure, which DFT may not use (58 atoms): 25 s on 4 vCPUs (AMD EPYC).", "r²SCAN+D3 single point (58 atoms, 16 k-points, spin-polarised): 6 s on 16 vCPUs (AMD EPYC).", "r²SCAN+D3 relaxation, 2 runs (58 atoms): 9 s (16 k-points, 7 steps) and 11 s (98 k-points, 2 steps) on 16 vCPUs (AMD EPYC).", "r²SCAN+D3 single point with band energies (58 atoms, 16 k-points, bands at 24 k-points): 8 s on 16 vCPUs (AMD EPYC).", "r²SCAN+D3 single point with band energies (58 atoms, 16 k-points, bands at 3 k-points): 24 s on 4 vCPUs (Intel Xeon).", "s-dftd3, D3 dispersion energies at several volumes (58 atoms): 2 s on 4 vCPUs (AMD EPYC).", "Together these used 12 vCPU-minutes."]}}